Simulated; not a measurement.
{"step": "Ir(acac)(CO)2* → Ir(CH3C(O)CHC(CH2)O)(CO)2* + H*", "abbreviations": {"acac": "acetylacetonate, C5H7O2"}, "face": "Ir(100)", "about": "Part of a network of reactions for the thermal atomic layer deposition of Ir on itself. The slab was cut from the crystal at rev-vdW-DF2's lattice (a = 3.859 Å), and is 7.7 Å thick, with its lowest 60% of atoms held. In rev-vdW-DF2 its surface energy is 22% above that of the lowest face that was tried, (111). In rev-vdW-DF2's tests of this slab with Cl, CO and an adatom, a finer k-mesh than the energies' moved an energy of adsorption by up to 0.009 eV (0.5%), a wider cell (where the site was the same) by 0.02 eV (0.9%), and more held layers by 0.06 eV (3.3%), where the percentages are of those energies' mean size. This face is as it was cut. A real clean Ir(100) takes on a denser, nearly hexagonal top layer, which many adsorbates undo, and which wasn't calculated.", "method": "Plane-wave PAW DFT in our DFT code. rev-vdW-DF2 made the structures and vibrations, from starts that learned potentials proposed, and r²SCAN+rVV10, optB88-vdW and RPBE are single points on those structures. optB88-vdW is close kin to rev-vdW-DF2, so their agreement shows little, and RPBE has no dispersion, so it binds large fragments too weakly. A star marks what is adsorbed. Each fragment is alone in its cell on a clean face, where a film that grows is crowded and rough. Energies are electronic, with no zero-point energy unless they say so. The slab is Ir125, with its lowest 75 atoms held, in a cell of 1.86 nm² by 25 Å, with a dipole correction. Its k-mesh is 2×2 shifted for structures and 3×3 shifted for energies, which are extrapolated from a Gaussian smearing of 0.2 eV. Each energy had a search for lower electronic states. rev-vdW-DF2's also tested for a magnet, and the other methods have spin only where it found one. Wavenumbers are with the slab held still, so by the reduced mass the stretch of a bond to one of its atoms is too low, by up to about half where that atom is much the lighter. Reactants and products are each at their lowest found, and apart, from runs that aren't among those timed here. For a metal complex that any cycle doses, a whole silane, H2, O2, O3 and N2O, that is only among the forms in which it lands from the gas. Free molecules and solids were relaxed in rev-vdW-DF2 too, in cells and meshes of their own, and each method has one cutoff for them and the slab. Atoms count as bonded within 1.22 times the sum of their covalent radii plus 0.1 Å, and hollows of different stacking aren't told apart.", "search": "The learned potential PET-MAD began 18 scans and 40 guesses with the bonds half made, and refined the lowest, which it also tried at 24 other places. Another learned potential climbed from 32 copies of the lowest tops. DFT tried 3 of the lowest paths, and a lower one may exist. Moves between sites and conformers are taken to be faster than the step. One calculator jumped between all these structures, which is the likely cause of any warning on its trajectory's energy.", "known_errors": ["Against 15 barriers of small molecules on Ru, Rh, Ir and NiAl, derived from measurements (three are those of functionals that match molecular beams, one of them RPBE), the mean absolute error was 0.41 eV (46% of the mean size) in rev-vdW-DF2, 0.50 (55%) in r²SCAN+rVV10, 0.35 (39%) in optB88-vdW and 0.16 (18%) in RPBE. On average rev-vdW-DF2 put the 7 from the gas 0.56 eV (77%) too low, the 5 splittings on the surface 0.29 eV (31%) too low and the 3 recombinations 0.28 eV (22%) too high. In rev-vdW-DF2, 29 differences between them of over 0.2 eV (0.87 on average) were 58% off, and 86% had the right sign. So rev-vdW-DF2 missed our pass mark (0.2 eV and 25%, with differences under 50% off and 85% right in sign). RPBE met it. Trends between faces are barely tested. No measured case had a halogen, a precursor or a large ligand, or was on Mo or a silicide.", "In all 26 whole reactions that were checked against tabulated enthalpies (of metal halides, carbonyls and RuO₄), all four methods put the way from the gaseous precursor to the film too far uphill, by a mean 1.6 to 1.9 eV a molecule (47% to 57% of the mean size). Their spread doesn't show this error, and how it's shared among the steps is unknown.", "A random 162 steps were searched again on PET-MAD alone, about three times as hard and from another seed. In rev-vdW-DF2 its top was over 0.1 eV lower (about 14% of a typical barrier) in 24, and that much higher in 11. Only 10 of the lower ones were converged saddles that lead to the products, and those were at most 0.5 eV lower.", "As a test of the program alone, VASP made r²SCAN+rVV10 single points on the same structures for 1099 steps of smaller fragments without spin. Its barriers differed from our DFT code's by a mean 0.004 eV (0.6% of their mean size), and by at most 0.03."], "outcome": "The top is a saddle that was converged on DFT's forces, with a negative curvature along its mode. DFT relaxations from its two sides gave the structures before and after it. Those could stop at 0.05 eV/Å, so either may be a shelf and no true minimum.", "top_above_the_reactants_eV": {"rev-vdW-DF2": 0.59, "r²SCAN+rVV10": 0.52, "optB88-vdW": 0.68, "RPBE": 0.73, "range": "0.21 eV, 33% of their mean size (0.16 eV without RPBE)"}, "top_above_the_free_molecule_eV": {"rev-vdW-DF2": -2.88, "r²SCAN+rVV10": -3.58, "optB88-vdW": -2.69, "RPBE": -0.31, "range": "3.27 eV, 138% of their mean size (0.89 eV without RPBE)", "signs": "agree"}, "reaction_energy_eV": {"rev-vdW-DF2": -0.82, "r²SCAN+rVV10": -1.06, "optB88-vdW": -0.74, "RPBE": -0.62, "range": "0.44 eV, 54% of their mean size (0.32 eV without RPBE)", "signs": "agree"}, "rates": {"about": "By transition-state theory, at kT/h over the highest in free energy of the top and the two sides, with no tunnelling, diffusion or count of equivalent paths. Where two fragments meet, a constant is per site, and is to be multiplied by both coverages. The adsorbate's atoms vibrate harmonically on a rigid slab, with imaginary modes and those under 50 cm⁻¹ raised to that, which understates the entropy of what is loosely bound.", "°C": [200, 300, 400], "forward": {"rev-vdW-DF2_zero_point_change_to_the_top_eV": -0.12, "rev-vdW-DF2_prefactor_over_the_top_at_300_°C_per_s": "4.0e+12", "log10_rate_constant_per_s": {"rev-vdW-DF2": [7.6, 8.5, 9.1], "r²SCAN+rVV10": [8.4, 9.1, 9.7], "optB88-vdW": [6.6, 7.7, 8.5], "RPBE": [6.1, 7.3, 8.1], "range": [2.3, 1.8, 1.6], "range_without_RPBE": [1.8, 1.4, 1.2]}}, "backward": {"rev-vdW-DF2_zero_point_change_to_the_top_eV": 0.0, "rev-vdW-DF2_prefactor_over_the_top_at_300_°C_per_s": "6.2e+12", "log10_rate_constant_per_s": {"rev-vdW-DF2": [-2.3, 0.3, 2.2], "r²SCAN+rVV10": [-4.1, -1.1, 0.9], "optB88-vdW": [-2.4, 0.3, 2.1], "RPBE": [-1.7, 0.9, 2.7], "range": [2.4, 2.0, 1.8], "range_without_RPBE": [1.8, 1.4, 1.3]}}, "from_the_gas": {"about": "Of an ideal gas that is trapped at every collision, and then either leaves or takes this step, on 15 sites a nm².", "collisions_per_site_and_s_at_10_Pa": [4300.0, 3900.0, 3600.0], "log10_chance_per_collision": {"rev-vdW-DF2": [0.0, 0.0, 0.0], "r²SCAN+rVV10": [0.0, 0.0, 0.0], "optB88-vdW": [0.0, 0.0, 0.0], "RPBE": [-2.0, -2.7, -3.2], "range": [2.0, 2.7, 3.2], "range_without_RPBE": [0.0, 0.0, 0.0]}}}, "in_rev-vdW-DF2": {"apart": {"Ir(acac)(CO)2*": "Ir to 4 Ir; C to 1 Ir (×3); O to 1 Ir", "Ir(CH3C(O)CHC(CH2)O)(CO)2*": "Ir to 4 Ir; C to 1 Ir (×3); O to 2 Ir", "H*": "H to 2 Ir"}, "along_the_path": {"before": {"eV_against_the_top_on_the_structures_mesh": -0.59, "parting_C11–H12_Å": 1.1, "bonded": "Ir to 4 Ir; C to 1 Ir (×3); O to 1 Ir"}, "top": {"eV_against_the_top_on_the_structures_mesh": 0.0, "parting_C11–H12_Å": 1.31, "bonded": "Ir to 4 Ir; C to 1 Ir (×4); H to 1 Ir; O to 1 Ir"}, "after": {"eV_against_the_top_on_the_structures_mesh": -0.44, "parting_C11–H12_Å": 2.14, "bonded": "Ir to 4 Ir; C to 1 Ir (×4); H to 2 Ir; O to 1 Ir"}}, "at_the_top": {"bonds_to_the_slab_Å": {"Ir1–Ir(s)": [2.7, 2.72, 2.75, 2.8], "C8–Ir(s)": [2.22], "C10–Ir(s)": [2.17], "C11–Ir(s)": [2.31], "H12–Ir(s)": [1.8], "O15–Ir(s)": [2.11], "C18–Ir(s)": [1.98]}, "own_bonds_Å": {"C2–C6": 1.5, "Ir1–O7": 2.21, "C6–O7": 1.26, "C6–C8": 1.47, "C8–C10": 1.49, "C10–C11": 1.48, "C11–H12": 1.31, "Ir1–O15": 2.22, "C10–O15": 1.38, "Ir1–C16": 1.89, "C16–O17": 1.15, "Ir1–C18": 2.05, "C18–O19": 1.18}, "bader_charge_e": -0.25, "bader_charges_e": {"Ir1": 0.63, "C2": 0.01, "C6": 0.84, "O7": -1.07, "C8": -0.11, "C10": 0.47, "C11": -0.08, "O15": -0.97, "C16": 0.98, "O17": -1.09, "C18": 0.83, "O19": -1.07}, "work_function_eV": {"clean": 5.81, "with_it": 5.21}, "d_band_centre_of_the_bonded_atoms_when_clean_eV": -2.03, "largest_move_of_a_slab_atom_Å": 0.21, "wavenumbers_cm-1": "314i 48 56 67 72 81 91 98 121 124 147 180 214 232 235 289 333 359 386 395 430 434 443 464 470 477 526 540 582 619 760 786 847 900 928 980 998 1065 1100 1172 1213 1272 1334 1356 1395 1397 1421 1487 1544 1806 2008 2942 2966 2985 3008 3041 3087", "structure_Å": "Ir1 0.00 0.00 1.97; C2 -3.09 -2.85 3.46; H3 -2.40 -3.68 3.26; H4 -4.08 -3.09 3.05; H5 -3.16 -2.73 4.55; C6 -2.53 -1.58 2.87; O7 -1.31 -1.35 3.12; C8 -3.45 -0.69 2.16; H9 -4.47 -0.83 2.56; C10 -3.14 0.77 2.03; C11 -4.12 1.78 2.48; H12 -4.48 2.60 1.52; H13 -3.65 2.59 3.04; H14 -5.05 1.41 2.91; O15 -1.84 1.23 2.06; C16 0.88 1.06 3.26; O17 1.46 1.72 4.01; C18 1.46 -1.42 2.11; O19 1.93 -1.99 3.03; Ir(s) -1.26 -1.30 -0.04; Ir(s) -1.26 1.51 0.04; Ir(s) 1.50 -1.33 0.12; Ir(s) 1.45 1.46 0.06; Ir(s) -3.97 -1.31 0.10; Ir(s) -4.08 1.44 0.19"}}, "notes": ["Whatever has over nine atoms other than H is in a wider cell than the rest. Each energy is taken against its own cell's clean slab."], "doubts": ["Some of these results are doubtful; see the notes after them."], "notes_on_the_results": {"doubts": ["On PET-MAD the molecule broke as it landed in 39 of 112 tries, so it probably also has a faster way to split than this one."]}, "run_times": ["a search for a fragment's poses with the learned potential PET-MAD (144 atoms): 3,476 s on 16 vCPUs (AMD EPYC).", "a search for a step's saddles with the learned potential PET-MAD (144 atoms): 1,449 s on 16 vCPUs (Intel Xeon).", "rev-vdW-DF2 search for a saddle and its ends in our DFT code, with the learned potential PET-MAD choosing the steps, 2 runs (144 atoms): 2,039 to 2,280 s each on 16 vCPUs (AMD EPYC, Intel Xeon).", "rev-vdW-DF2 relaxation of a slab in our DFT code (125 atoms): 186 s on 16 vCPUs (Intel Xeon).", "a run of our DFT code that needed more memory, 2 runs (125 to 144 atoms): 450 to 568 s each on 16 vCPUs (Intel Xeon).", "rev-vdW-DF2 single point on a slab in our DFT code, with a search for lower electronic states, 2 runs (125 to 144 atoms): 680 to 863 s each on 32 vCPUs (AMD EPYC, Intel Xeon).", "r²SCAN+rVV10 single point on a slab in our DFT code, with a search for lower electronic states, 2 runs (125 to 144 atoms): 405 to 686 s each on 16 vCPUs (AMD EPYC).", "optB88-vdW single point on a slab in our DFT code, with a search for lower electronic states, 2 runs (125 to 144 atoms): 155 to 223 s each on 16 vCPUs (AMD EPYC).", "RPBE single point on a slab in our DFT code, with a search for lower electronic states, 2 runs (125 to 144 atoms): 185 to 231 s each on 16 vCPUs (AMD EPYC, Intel Xeon).", "rev-vdW-DF2 single point on a slab in our DFT code, with a search for lower electronic states (125 atoms): 291 s on 16 vCPUs (Intel Xeon).", "searches for saddles and their ends with a learned potential, and not DFT (144 atoms): 11 s on one shared H100.", "rev-vdW-DF2 force constants of an adsorbate by finite differences in our DFT code, 4 runs (144 atoms): 1,927 to 3,285 s each on 16 vCPUs (AMD EPYC, Intel Xeon)."]}